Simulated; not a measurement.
{"material": "CuZn(110) on C-ended MoC(0001) (tungsten carbide structure)", "family": "metal films on conducting carbides and nitrides", "design": {"metal": "CuZn(110)", "substrate": "MoC(0001):C"}, "interface": "CuZn(110) on C-ended MoC(0001) (tungsten carbide structure)", "metal_structure": "caesium chloride", "model": "A clean film on a clean face, at 0 K. It is strained to a common cell with at least six of its atoms to a layer, and never to a smaller one or a multiple of that, even where the two lattices match, so it usually meets the face at many different sites. The work of adhesion is the work to part them, or twice the metal's surface energy if that is less. The contact angle follows from it by the Young–Dupré equation.", "method": "r²SCAN+rVV10 with PAW at 450 eV, in the DFT code. The learned potential PET-MAD searched for the face's reconstruction and the film's placing, and DFT relaxed the lowest that it found, with the ceramic's lower half held and the film's outer layers rigid. There is no dipole correction. Each material's crystal and surface energy, and an insulator's band edges, were calculated once beforehand, and aren't among this design's timed runs.", "check_against_measurements": {"summary": "The work of adhesion was compared with published wetting, mostly read at second hand (Samsonov 1980, Xiao 1996, Nicholas 1998, Frage 2002, and others). Nearly all is of liquid drops, whose works were divided by 0.78, the median ratio of the liquids' measured tensions to the calculated surface energies. Only six pairs on these crystals were scored, too few for a verdict. Changes between Ag, Cu, Co and Ni on TiN were 0.89 J/m² off, against 1.68 for predicting none. The one change of substrate was 2.7 J/m² off, against a single doubtful angle for Co on ZrN, so the least change is supported only for a change of metal. On TiN and TiC, Ag, Cu, Co and Sn came out 0.5 to 1.2 J/m² too high. Pairs that reacted in the laboratory or were disputed were left out, though some are allowed here, such as Co on TiC. The angle was not scored, and the height is unchecked. Those six are all on the rock salt structure. Two that were found later, Cu on Mo₂C and Ag on Ti₂SnC, were missed by 0.1 and 0.2 J/m². The second was calculated to wet fully, so its value is just twice silver's surface energy. The other structures are unchecked, as are films of Sb, Bi and compounds.", "properties": {"work of adhesion": {"bar": "missed, with an error in a change of 1.30 J/m² where at most 0.45 was allowed, on 4 independent changes where 8 were needed", "least_change_taken_as_resolved": "1.5 J/m²"}}}, "warnings": ["This face's ending names its highest atoms, or an ionic crystal's highest cation, which needn't make up its whole outer plane.", "The film is perfectly ordered, and none of its elements is let gather at a face. Its contact angle is only formal."], "work_of_adhesion_J_per_m2": 3.23, "work_to_part_J_per_m2": 4.05, "work_to_part_before_sides_relax_J_per_m2": 4.82, "work_to_part_by_PET_MAD_J_per_m2": 4.37, "given_back_as_sides_relax_J_per_m2": {"film": 0.28, "ceramic": 0.48}, "contact_angle_degrees": 0, "metal_surface_energy_J_per_m2": 1.61, "ceramic_surface_energy_mean_of_both_faces_J_per_m2": 5.04, "first_layer_above_highest_ceramic_atom_angstrom": 1.49, "first_layer_to_nearest_ceramic_atom": {"Cu–Mo": {"least_angstrom": 2.65, "mean_angstrom": 2.86, "film_atoms": 6, "film_atoms_near_the_least": 5, "near_means_within_angstrom": 0.35}, "Cu–C": {"least_angstrom": 1.91, "mean_angstrom": 1.99, "film_atoms": 6, "film_atoms_near_the_least": 6, "near_means_within_angstrom": 0.35}, "Zn–Mo": {"least_angstrom": 2.71, "mean_angstrom": 2.89, "film_atoms": 6, "film_atoms_near_the_least": 5, "near_means_within_angstrom": 0.35}, "Zn–C": {"least_angstrom": 1.94, "mean_angstrom": 2.04, "film_atoms": 6, "film_atoms_near_the_least": 6, "near_means_within_angstrom": 0.35}}, "in_the_top_angstrom_of_a_cell_of_the_bare_face": "1 C", "area_angstrom2": 73.1, "film_principal_strains": [0.0205, -0.0001], "angle_as_laid_between_film_shortest_in_plane_bond_and_face_shortest_repeat_degrees": 19.1, "k_mesh": [5, 2, 1], "crystals": ["MoC is indexed in P-6m2, with a = 2.906 Å, c = 2.815 Å, as DFT relaxed it. It started from the Materials Project's entry mp-2305, which PET-MAD relaxed first.", "CuZn is indexed in Pm-3m, with a = 2.906 Å, as DFT relaxed it. It started from the Crystallography Open Database's entry 9008814, which PET-MAD relaxed first."], "structure_relaxed_by_PET_MAD": {"cell_angstrom": [[0.0, 5.033, 0.0], [-14.53, 0.0, 0.0], [0.0, 0.0, 25.601]], "elements": ["Mo", "Mo", "Mo", "Mo", "Mo", "Mo", "Mo", "Mo", "Mo", "Mo", "C", "C", "C", "C", "C", "C", "C", "C", "C", "C", "Mo", "Mo", "Mo", "Mo", "Mo", "Mo", "Mo", "Mo", "Mo", "Mo", "C", "C", "C", "C", "C", "C", "C", "C", "C", "C", "Mo", "Mo", "Mo", "Mo", "Mo", "Mo", "Mo", "Mo", "Mo", "Mo", "C", "C", "C", "C", "C", "C", "C", "C", "C", "C", "Zn", "Zn", "Zn", "Zn", "Zn", "Zn", "Cu", "Cu", "Cu", "Cu", "Cu", "Cu", "Zn", "Zn", "Zn", "Zn", "Zn", "Zn", "Cu", "Cu", "Cu", "Cu", "Cu", "Cu", "Zn", "Zn", "Zn", "Zn", "Zn", "Zn", "Cu", "Cu", "Cu", "Cu", "Cu", "Cu", "Zn", "Zn", "Zn", "Zn", "Zn", "Zn", "Cu", "Cu", "Cu", "Cu", "Cu", "Cu"], "positions_angstrom": [[-11.624, 0.0, 5.5], [-13.077, 2.517, 5.5], [-8.718, 0.0, 5.5], [-10.171, 2.517, 5.5], [-5.812, 0.0, 5.5], [-7.265, 2.517, 5.5], [-2.906, 0.0, 5.5], [-4.359, 2.517, 5.5], [-14.53, 0.0, 5.5], [-1.453, 2.517, 5.5], [-11.624, 1.678, 6.826], [-13.077, 4.194, 6.826], [-8.718, 1.678, 6.826], [-10.171, 4.194, 6.826], [-5.812, 1.678, 6.826], [-7.265, 4.194, 6.826], [-2.906, 1.678, 6.826], [-4.359, 4.194, 6.826], [0.0, 1.678, 6.826], [-1.453, 4.194, 6.826], [-11.624, 0.0, 8.279], [-13.077, 2.517, 8.279], [-8.718, 0.0, 8.279], [-10.171, 2.517, 8.279], [-5.812, 0.0, 8.279], [-7.265, 2.517, 8.279], [-2.906, 0.0, 8.279], [-4.359, 2.517, 8.279], [0.0, 0.0, 8.279], [-1.453, 2.517, 8.279], [-11.623, 1.684, 9.656], [-13.073, 4.193, 9.642], [-8.72, 1.676, 9.642], [-10.169, 4.194, 9.648], [-5.811, 1.673, 9.646], [-7.261, 4.194, 9.652], [-2.906, 1.682, 9.646], [-4.358, 4.198, 9.657], [0.002, 1.679, 9.65], [-1.455, 4.196, 9.643], [-11.613, 5.039, 11.139], [-13.074, 2.513, 11.149], [-8.712, 5.026, 11.118], [-10.175, 2.52, 11.132], [-5.815, 5.028, 11.161], [-7.268, 2.504, 11.138], [-2.908, 5.044, 11.136], [-4.364, 2.516, 11.14], [-14.53, 5.03, 11.128], [-1.443, 2.523, 11.131], [-11.613, 1.698, 12.425], [-13.066, 4.195, 12.323], [-8.74, 1.654, 12.364], [-10.147, 4.202, 12.394], [-5.824, 1.671, 12.37], [-7.292, 4.172, 12.407], [-2.894, 1.708, 12.367], [-4.332, 4.201, 12.41], [-14.541, 1.649, 12.412], [-1.451, 4.201, 12.374], [-5.838, 4.282, 13.883], [-3.156, 5.341, 13.85], [-7.878, 7.643, 13.904], [-13.02, 4.096, 14.268], [-10.961, 5.357, 13.9], [-15.698, 7.73, 13.838], [-5.711, 6.666, 14.273], [-3.686, 2.849, 13.798], [-8.546, 5.107, 13.729], [-13.11, 6.776, 13.823], [-10.377, 2.738, 13.767], [-15.135, 5.219, 13.816], [-7.073, 5.654, 15.978], [-4.429, 7.461, 16.111], [-9.339, 3.953, 15.904], [-14.181, 5.692, 16.025], [-11.802, 7.414, 15.934], [-16.68, 4.036, 15.914], [-4.572, 4.961, 15.948], [-16.608, 6.531, 15.88], [-6.84, 3.152, 16.04], [-11.726, 4.898, 16.145], [-9.434, 6.474, 15.823], [-14.323, 3.125, 16.014], [-5.749, 4.058, 18.046], [-3.328, 5.736, 18.046], [-8.171, 7.414, 18.046], [-13.014, 4.058, 18.046], [-10.592, 5.736, 18.046], [-15.436, 7.414, 18.046], [-5.749, 6.575, 18.046], [-3.328, 3.219, 18.046], [-8.171, 4.897, 18.046], [-13.014, 6.575, 18.046], [-10.592, 3.219, 18.046], [-15.436, 4.897, 18.046], [-6.96, 5.736, 20.101], [-4.538, 7.414, 20.101], [-9.382, 4.058, 20.101], [-14.225, 5.736, 20.101], [-11.803, 7.414, 20.101], [-16.647, 4.058, 20.101], [-4.538, 4.897, 20.101], [-16.646, 6.575, 20.101], [-6.96, 3.219, 20.101], [-11.803, 4.897, 20.101], [-9.382, 6.575, 20.101], [-14.225, 3.219, 20.101]]}, "structure_relaxed_by_DFT": {"cell_angstrom": [[0.0, 5.033, 0.0], [-14.53, 0.0, 0.0], [0.0, 0.0, 25.601]], "elements": ["Mo", "Mo", "Mo", "Mo", "Mo", "Mo", "Mo", "Mo", "Mo", "Mo", "C", "C", "C", "C", "C", "C", "C", "C", "C", "C", "Mo", "Mo", "Mo", "Mo", "Mo", "Mo", "Mo", "Mo", "Mo", "Mo", "C", "C", "C", "C", "C", "C", "C", "C", "C", "C", "Mo", "Mo", "Mo", "Mo", "Mo", "Mo", "Mo", "Mo", "Mo", "Mo", "C", "C", "C", "C", "C", "C", "C", "C", "C", "C", "Zn", "Zn", "Zn", "Zn", "Zn", "Zn", "Cu", "Cu", "Cu", "Cu", "Cu", "Cu", "Zn", "Zn", "Zn", "Zn", "Zn", "Zn", "Cu", "Cu", "Cu", "Cu", "Cu", "Cu", "Zn", "Zn", "Zn", "Zn", "Zn", "Zn", "Cu", "Cu", "Cu", "Cu", "Cu", "Cu", "Zn", "Zn", "Zn", "Zn", "Zn", "Zn", "Cu", "Cu", "Cu", "Cu", "Cu", "Cu"], "positions_angstrom": [[-11.624, 0.0, 5.5], [-13.077, 2.517, 5.5], [-8.718, 0.0, 5.5], [-10.171, 2.517, 5.5], [-5.812, 0.0, 5.5], [-7.265, 2.517, 5.5], [-2.906, 0.0, 5.5], [-4.359, 2.517, 5.5], [-14.53, 0.0, 5.5], [-1.453, 2.517, 5.5], [-11.624, 1.678, 6.826], [-13.077, 4.194, 6.826], [-8.718, 1.678, 6.826], [-10.171, 4.194, 6.826], [-5.812, 1.678, 6.826], [-7.265, 4.194, 6.826], [-2.906, 1.678, 6.826], [-4.359, 4.194, 6.826], [0.0, 1.678, 6.826], [-1.453, 4.194, 6.826], [-11.624, 0.0, 8.279], [-13.077, 2.517, 8.279], [-8.718, 0.0, 8.279], [-10.171, 2.517, 8.279], [-5.812, 0.0, 8.279], [-7.265, 2.517, 8.279], [-2.906, 0.0, 8.279], [-4.359, 2.517, 8.279], [0.0, 0.0, 8.279], [-1.453, 2.517, 8.279], [-11.626, 1.68, 9.636], [-13.076, 4.191, 9.63], [-8.724, 1.682, 9.628], [-10.174, 4.198, 9.631], [-5.812, 1.672, 9.637], [-7.262, 4.191, 9.628], [-2.908, 1.684, 9.634], [-4.36, 4.193, 9.635], [-0.004, 1.678, 9.63], [-1.461, 4.197, 9.628], [-11.618, 5.041, 11.122], [-13.083, 2.505, 11.135], [-8.712, 5.028, 11.098], [-10.183, 2.525, 11.117], [-5.814, 5.017, 11.138], [-7.275, 2.503, 11.118], [-2.911, 5.041, 11.109], [-4.362, 2.512, 11.124], [-14.539, 5.027, 11.106], [-1.446, 2.52, 11.101], [-11.62, 1.709, 12.387], [-13.074, 4.192, 12.291], [-8.745, 1.65, 12.325], [-10.148, 4.21, 12.346], [-5.837, 1.653, 12.332], [-7.303, 4.172, 12.364], [-2.887, 1.716, 12.332], [-4.331, 4.184, 12.373], [-14.539, 1.63, 12.368], [-1.459, 4.208, 12.327], [-5.852, 4.269, 13.849], [-3.149, 5.343, 13.812], [-7.874, 7.609, 13.864], [-12.968, 4.056, 14.224], [-10.922, 5.408, 13.855], [-15.692, 7.688, 13.791], [-5.684, 6.654, 14.239], [-3.674, 2.853, 13.777], [-8.515, 5.089, 13.741], [-13.116, 6.713, 13.823], [-10.391, 2.812, 13.781], [-15.123, 5.155, 13.797], [-7.058, 5.66, 15.942], [-4.43, 7.441, 16.094], [-9.334, 3.949, 15.882], [-14.162, 5.696, 15.987], [-11.799, 7.423, 15.913], [-16.663, 4.036, 15.855], [-4.553, 4.939, 15.892], [-16.611, 6.531, 15.834], [-6.83, 3.164, 15.991], [-11.726, 4.908, 16.103], [-9.428, 6.474, 15.786], [-14.318, 3.13, 15.958], [-5.741, 4.06, 17.991], [-3.32, 5.737, 17.991], [-8.163, 7.415, 17.991], [-13.006, 4.06, 17.991], [-10.584, 5.737, 17.991], [-15.428, 7.415, 17.991], [-5.741, 6.576, 17.991], [-3.319, 3.221, 17.991], [-8.163, 4.898, 17.991], [-13.006, 6.576, 17.991], [-10.584, 3.221, 17.991], [-15.428, 4.898, 17.991], [-6.952, 5.737, 20.046], [-4.53, 7.415, 20.046], [-9.374, 4.06, 20.046], [-14.217, 5.737, 20.046], [-11.795, 7.415, 20.046], [-16.638, 4.06, 20.046], [-4.53, 4.898, 20.046], [-16.638, 6.576, 20.046], [-6.952, 3.221, 20.046], [-11.795, 4.898, 20.046], [-9.374, 6.576, 20.046], [-14.217, 3.221, 20.046]]}, "work_of_adhesion_is_capped": "The calculated work to part is larger than the metal's own work of cohesion, so the work of adhesion is the latter. The work to part is the interface's, and a margin of under about 0.1 J/m² doesn't settle which would break first.", "run_times": ["search of a film's placings with PET-MAD (108 atoms): 71 s on 16 vCPUs (AMD EPYC).", "r²SCAN+rVV10 relaxation of a slab, 5 runs (48 to 108 atoms): 37 to 208 s each on 16 vCPUs (AMD EPYC, Intel Xeon)."]}